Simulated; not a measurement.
{"formula": "La8FeAg2", "space_group": "C2/m", "property": "Bader charges", "method": {"name": "r²SCAN, with Bader's analysis of the density", "program": "our DFT code", "known_error": "In our tests on over 100 crystals, our DFT code's and VASP's mean charges of an element differed by 0.01 e in the median, and by about 0.3 e at most, in perchlorates, where our DFT code's match a calculation with all the electrons."}, "notes": ["Sites are numbered by element in the order of the structure's list, and are given only where an element's atoms differ by 0.05 e or more.", "A Bader charge is not an oxidation state: in a salt it's usually smaller, and in an alloy it also counts how the atoms share the space.", "Our own script averages the atoms' charges, and gives any maximum of the density on a bond between two like atoms of a non-metal or metalloid to those atoms.", "Electrons between the atoms, as in an electride, count as an atom's unless the density has a maximum there.", "The remaining notes are on the crystal's structure and ground state.", "r²SCAN puts the magnetic metals Cr, Fe and Co too low in energy beside many of their compounds, so one that has been made can seem unstable, most of all where that element is among its competing phases.", "r²SCAN can give a metal moments that are too large, or that the real one lacks, and can choose the wrong order."], "caution": "The crystal's structure or ground state is in some doubt; see the notes after the results.", "structure": {"cell": {"a": 18.989, "b": 5.336, "c": 7.143, "beta": 108.41}, "sites": [["La", "4i", 0.0883, 0, 0.4634], ["La", "4i", 0.1657, 0, 0.9989], ["La", "4i", 0.3009, 0, 0.6762], ["La", "4i", 0.4797, 0, 0.2051], ["Fe", "2a", 0, 0, 0], ["Ag", "4i", 0.3264, 0, 0.2685]], "relaxed_in": "r²SCAN", "starting_structure": "a guess, made by putting other elements into a known structure and scaling its cell"}, "values": {"mean_charges_e": {"La": 0.65, "Fe": -1.69, "Ag": -1.76}, "charges_of_unlike_sites_e": {"La1": 0.48, "La2": 0.86, "La3": 0.64, "La4": 0.62}, "mean_basin_volumes_Å3": {"La": 30.4, "Fe": 31.7, "Ag": 34.1}}, "ground_state": {"method": "r²SCAN", "program": "our DFT code", "energy_above_hull_meV_per_atom": 68, "magnetic_order": "antiferromagnetic"}, "notes_on_the_results": {"notes": ["The remaining notes are on the crystal's structure and ground state.", "Against the structure on which the magnetic orders were first compared, the lowest one's relaxation strains the crystal by up to 1.8% and shifts atoms by up to 0.06 Å."]}, "run_times": {"this_property": ["Our DFT code, r²SCAN single point with Bader charges (22 atoms, 120 k-points, spin-polarised): 4.1 min on 16 vCPUs (AMD EPYC)."]}}